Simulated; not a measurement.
{"material": "amorphous Si₇₁Zr₂₃P₆ oxide", "nominal_atomic_percent": {"O": 67.0, "P": 1.98, "Si": 23.43, "Zr": 7.59}, "how_its_cells_were_made": "The learned potential PET-MAD-S 1.6 cooled 6 melts of about 100 atoms (starting temperature 3800 to 4500 K) at 85 to 98 K/ps, with its pressure corrected to DFT's, to 45% of their starting temperature, and then to 300 K in a few ps. VASP, in r²SCAN+rVV10 without spin, then relaxed each glass's atoms and volume at 0 K. Springs kept the hot anions from pairing. So fast a quench leaves more disorder than a real glass has, and the composition may really crystallise or unmix.", "cell": "Number 4 of 6. One cell's values scatter about the glass's.", "atoms_in_the_cell": {"O": 67, "P": 2, "Si": 24, "Zr": 7}, "structure": {"method": "A learned potential's quench, last relaxed in r²SCAN+rVV10 by our DFT code.", "cubic_cell_side_angstrom": 11.792, "positions_angstrom": {"O": [[2.05, 3.27, 9.34], [7.88, 9.97, 2.29], [7.47, 6.55, 0.56], [11.76, 6.07, 9.59], [8.75, 6.91, 3.37], [1.31, 0.74, 1.37], [6.08, 8.03, 2.87], [0.07, 11.3, 8.94], [8.97, 2.35, 5.86], [10.16, 0.5, 7.19], [5.35, 10.46, 2.22], [10.3, 9.06, 3.77], [7.79, 2.49, 10.82], [3.08, 7.45, 10.22], [7.64, 4.87, 9.91], [6.28, 7.41, 10.07], [1.87, 0.36, 10.62], [9.99, 7.2, 8.0], [0.82, 3.91, 11.59], [4.94, 0.68, 7.52], [3.06, 6.16, 7.76], [9.31, 4.93, 5.96], [5.06, 5.78, 3.92], [2.76, 9.71, 1.85], [2.93, 2.43, 11.79], [8.9, 8.19, 5.78], [5.08, 8.02, 5.26], [1.76, 9.3, 4.24], [3.56, 2.91, 7.1], [5.69, 0.65, 4.99], [4.8, 6.61, 0.26], [3.73, 0.09, 0.74], [6.28, 8.86, 0.41], [9.12, 4.49, 0.07], [0.29, 10.63, 6.45], [10.07, 4.42, 2.67], [7.08, 4.26, 2.37], [0.83, 0.27, 3.97], [7.68, 3.78, 7.7], [9.87, 3.71, 9.78], [10.68, 0.15, 2.24], [4.39, 2.47, 3.66], [5.87, 10.26, 6.37], [9.01, 11.69, 4.84], [6.79, 6.11, 7.89], [6.91, 3.88, 5.28], [2.38, 9.99, 9.18], [0.78, 7.89, 7.9], [3.3, 4.86, 10.71], [7.51, 0.45, 6.93], [0.85, 5.08, 2.6], [5.46, 4.22, 8.83], [11.22, 6.27, 0.73], [3.18, 0.85, 5.61], [11.7, 5.46, 7.06], [0.93, 7.77, 2.33], [2.31, 0.58, 8.0], [9.94, 9.79, 7.73], [7.71, 8.53, 8.09], [3.45, 7.61, 3.18], [5.1, 8.23, 7.87], [3.55, 11.67, 3.44], [3.27, 9.49, 6.6], [10.9, 6.72, 4.9], [2.17, 6.31, 0.68], [0.1, 2.51, 2.78], [11.59, 4.14, 4.81]], "P": [[6.85, 4.72, 8.58], [8.58, 3.69, 10.62]], "Si": [[6.46, 9.32, 1.95], [10.88, 5.29, 5.67], [2.23, 3.57, 10.91], [11.53, 6.68, 8.12], [3.48, 1.33, 7.2], [11.53, 4.03, 3.18], [11.01, 10.98, 7.6], [6.03, 0.06, 6.48], [4.92, 7.37, 3.79], [9.17, 8.43, 7.36], [6.24, 7.32, 11.7], [0.82, 6.34, 1.58], [2.42, 0.9, 0.23], [8.25, 3.74, 6.13], [3.84, 10.9, 2.0], [6.48, 7.62, 8.52], [9.69, 7.7, 4.42], [4.81, 9.05, 6.44], [1.67, 11.42, 9.2], [2.2, 8.58, 2.89], [3.34, 6.4, 11.38], [4.25, 1.04, 4.34], [0.27, 0.93, 2.6], [8.93, 0.77, 6.2]], "Zr": [[3.42, 4.42, 8.41], [8.54, 5.51, 1.94], [11.08, 4.95, 11.0], [9.47, 10.72, 3.2], [5.76, 4.0, 3.72], [2.67, 8.16, 8.39], [1.78, 10.92, 5.26]]}}, "density": {"method": "The volume that VASP's r²SCAN+rVV10 gave after the learned potential's quench.", "known_error": "It was 4% from the measured density (root mean square) in 45 oxide glasses and dense films.", "caution": "Some of these results are doubtful; see the notes after them.", "g_per_cm3": 2.48, "notes_on_the_results": {"caution": ["In this cell, 9.3% of the volume lies over 2.2 Å from any atom, where another cell of this glass has 2%. Such holes can put the density, the conductivity and the dielectric constants far under a dense film's."]}}, "thermal_conductivity": {"method": "Calculated by the harmonic theory of Allen and Feldman, in r²SCAN+rVV10 without spin, by our plane-wave PAW DFT code. That relaxed the cell's atoms again at its volume, to 0.003 eV/Å, and found its force constants by perturbation theory, at 500 eV and Γ. They were interpolated to 4×4×4 wavevectors, with the long-ranged forces of the Born charges. A mode's diffusivity sums its couplings to the others by the heat flux, and we gave that sum's delta function a Gaussian's standard deviation of 1.4 meV, which is four spacings of the lower half of the modes. The modes have Bose–Einstein statistics, and the structure is frozen at every temperature. Anharmonicity, the long free paths of sound waves, any electrons' heat and a film's interfaces are left out.", "known_error": "It usually reads low, and it failed its check on films. For about 55 bulk oxide glasses at room temperature, it gave a median 0.8 of the measured value, and 0.65 to 1.1 for eight in ten. About a quarter of those were measured as diffusivities, which we multiplied by our own heat capacities. For 19 oxide and nitride films the median was 0.8 too, but that range was 0.5 to 1.6, and it predicted the changes between one laboratory's films no better than assuming none. In–Zn and In–Ga–Zn oxides read 0.45 to 0.75, and no oxide of Hf or Zr could be checked. Other temperatures are nearly unchecked, and the cold values can be much lower still, as Si₃N₄'s was at 100 K.", "at_300_k_w_per_m_k": 0.722, "along_x_y_and_z_at_300_k_w_per_m_k": [0.69, 0.744, 0.731], "by_temperature_w_per_m_k": {"100 K": 0.414, "150 K": 0.539, "200 K": 0.621, "250 K": 0.678, "300 K": 0.722, "400 K": 0.783, "500 K": 0.823, "600 K": 0.85}}, "dielectric_response": {"method": "Perturbation theory in r²SCAN+rVV10 by our DFT code, on a shifted 2×2×2 mesh, with the ions' part from the harmonic modes at Γ. One soft mode can dominate that part in a cell.", "known_error": "These weren't themselves checked against measurements. In 356 oxide cells both constants were a median 2% above those of a method in VASP, whose static constant erred by about 25% against measured oxides. That one was 1.6 to 1.8 times too high for five of nine films with much La or Zr, and only 0.4 to 0.6 of the four highest measured constants, those of Nb₂O₅, SrTa₂O₆, LaLuO₃ and a bismuth borate.", "electronic_dielectric_constant": 2.32, "static_dielectric_constant": 4.89, "mean_born_charges_e": {"O": -1.75, "P": 3.43, "Si": 3.37, "Zr": 4.22}}, "run_times": ["r²SCAN+rVV10 relaxation, perturbation theory with a field and Allen–Feldman sums in our DFT code (100 atoms): 721 s on 16 vCPUs (AMD EPYC)."]}